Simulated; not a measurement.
{"formula": "SrY2F8", "space_group": "C2/m", "property": "vacancy", "of": {"defect": "Y vacancy", "charge": 0}, "method": {"name": "r²SCAN supercell, relaxed in a fixed cell", "program": "dft", "known_error": "In 25 pure metals the vacancy's energy was 0.3 eV from the measured one on average and up to 1.1 eV off, and five vacancies other than O's in compounds with a gap were 0.2 to 1.1 eV too low; no alloy or metallic compound was checked, and of magnetic compounds only two oxides, whose O vacancies were 0.3 and 0.9 eV too high."}, "notes": ["It is in a supercell of 77 atoms that repeats every 10.2 Å.", "In the compound the chemical potential of Y is at most its element's, and wherever it is lower, the vacancy costs less by as much.", "Only the neutral defect was calculated, though in a crystal with a gap a charged one may cost less.", "The remaining notes are on the crystal's structure and ground state.", "The gap of a halide in r²SCAN is typically 25 to 35% too narrow, by our tests."], "caution": "Some of these results are doubtful; see the notes after them.", "structure": {"cell": {"a": 6.891, "b": 10.237, "c": 4.203, "beta": 101.83}, "sites": [["Sr", "2a", 0, 0, 0], ["Y", "4h", 0, 0.3219, 0.5], ["F", "4g", 0, 0.2472, 0], ["F", "4i", 0.3794, 0, 0.2063], ["F", "8j", 0.1887, 0.1354, 0.5723]], "relaxed_in": "r²SCAN", "starting_structure": "a calculated one, made by putting other elements into a structure from the Materials Project or the Crystallography Open Database and relaxing it with the learned potential PET-OMat"}, "values": {"formation_energy_with_its_atom_put_in_its_element_eV": 20.15, "the_same_with_no_atom_moved_eV": 21.65, "element_as": "hcp Y (space group P6_3/mmc, ferromagnetic in r²SCAN, unlike the real metal; the moments lower that metal by about 40 meV per Y atom)", "change_of_net_moment_muB": 1.0}, "ground_state": {"method": "r²SCAN", "program": "dft", "energy_above_hull_meV_per_atom": 22, "magnetic_order": "none"}, "notes_on_the_results": {"notes": ["Those differ slightly, which adds to the error of any difference between the runs, and can by itself fail a check.", "Relaxing moves the nearest atoms: 8 F by between 1.19 Å inwards and 0.47 Å outwards. The distances that shorten by 0.4 Å or more, to under 3.6 Å, are 1 F–Y from 3.72 to 2.61 Å, 1 F–Y from 3.72 to 2.87 Å, 1 F–F from 2.62 to 1.50 Å, 1 F–Y from 3.91 to 3.32 Å, 2 F–F from 2.77 to 2.00 Å, 1 F–F from 3.45 to 2.62 Å and 15 more, which may include new bonds.", "The crystal's gap in r²SCAN is 7.90 eV, and the vacancy leaves 2.0 electrons in it, about 0.3 eV above the valence band, and 1.0 empty states in it, about 1.6 eV above the valence band, and 2.0 empty states in it, about 2.4 eV above the valence band. Further filled levels lie up to about 0.2 eV above the valence band.", "Many real oxides, nitrides and halides trap a hole on one or two anions beside a cation's vacancy, and a functional without exact exchange tends to spread it. So such a vacancy's empty levels may lie much deeper in the gap, and nothing here shows that it is a shallow acceptor.", "A learned potential (PET-OMat) gave DFT its first guess. It also pushed the atoms around this vacancy to look for other minima, and the lowest that it reached in that way led DFT to the form that counts. Such a search can miss a still lower one. Eight further starting structures for DFT had a new bond between two of the vacancy's anions, or one anion moved into the empty site. Those gave no clearly lower form. Also relaxed: the same site from its first guess, 0.26 eV higher (its largest move is F's 0.91 Å and its shortest new contact is F–F at 1.99 Å); the same site from a starting structure with an anion in the empty site, 0.35 eV higher (its largest move is F's 1.64 Å, its shortest new contact is F–F at 1.54 Å and its highest filled level lies about 0.3 eV above the valence band); the same site from a starting structure with an anion in the empty site, 0.42 eV higher (its largest move is F's 1.78 Å, its shortest new contact is F–F at 1.67 Å and its highest filled level lies about 0.3 eV above the valence band); the same site from a starting structure with bonded anions, 0.50 eV higher; the same site from a starting structure with bonded anions, 0.83 eV higher; the same site from a starting structure with bonded anions, 1.07 eV higher."]}, "run_times": {"this_property": ["The learned potential PET-OMat, relaxations of a supercell with a vacancy (76 atoms, 1 defect position): 1.7 min on 16 vCPUs (AMD EPYC).", "r²SCAN relaxation in a fixed cell, 23 runs (9 k-points): from 48 s (77 atoms, 8 steps) to 3.7 min (76 atoms, spin-polarised, 19 steps) on 16 vCPUs (AMD EPYC), summing to 41 min.", "r²SCAN single point, 26 runs: from 29 s (76 atoms, 9 k-points, spin-polarised) to 79 s (76 atoms, 18 k-points, spin-polarised) on 16 vCPUs, summing to 19 min.", "r²SCAN single point, 2 runs (11 atoms): 5 s (63 k-points) and 8 s (126 k-points) on 4 vCPUs (AMD EPYC).", "r²SCAN single point, 4 runs (76 atoms, 9 k-points, spin-polarised): 2.1 to 2.7 min each on 16 vCPUs (AMD EPYC), summing to 9.3 min.", "Together these used 19 vCPU-hours.", "Its runs, timed or not, include those on the perfect crystal, but not any shared ones behind its element's energy."]}}